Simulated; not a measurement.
{"material": "amorphous Sb₂₅Si₂₀Ge₁₃Se₄₂", "nominal_atomic_percent": {"Ge": 13.0, "Sb": 25.0, "Se": 42.0, "Si": 20.0}, "how_its_cells_were_made": "A learned potential (a NEP) cooled 6 melts of about 100 atoms (starting temperature 1200 K) at 0.7 K/ps, under 0.3 GPa, and another, PET-MAD, annealed them. VASP, in r²SCAN+rVV10 without spin, then relaxed each glass's atoms and volume at 0 K. The melts were cooled under a load, which was chosen to bring six trial glasses near their measured densities. So fast a quench leaves more disorder than a real glass has, and the composition may really crystallise or unmix.", "cell": "Number 4 of 6. One cell's values scatter about the glass's.", "atoms_in_the_cell": {"Ge": 13, "Sb": 26, "Se": 43, "Si": 20}, "structure": {"method": "A learned potential's quench, last relaxed in r²SCAN+rVV10 by our DFT code.", "cubic_cell_side_angstrom": 14.785, "positions_angstrom": {"Ge": [[10.88, 9.93, 6.25], [13.38, 8.73, 8.97], [6.17, 7.21, 11.47], [3.88, 2.92, 7.86], [1.55, 2.99, 8.56], [8.31, 0.23, 7.44], [7.34, 7.4, 9.25], [9.68, 9.06, 1.24], [9.77, 7.38, 9.61], [12.29, 7.98, 6.81], [5.05, 13.88, 8.91], [6.0, 8.1, 2.14], [6.42, 9.04, 13.32]], "Sb": [[9.93, 5.33, 11.39], [12.92, 6.22, 4.87], [5.21, 6.96, 4.54], [8.79, 3.57, 9.48], [7.16, 5.21, 7.78], [6.0, 10.8, 2.05], [4.23, 10.41, 9.63], [7.31, 5.08, 12.6], [3.89, 6.05, 10.75], [4.87, 11.44, 4.61], [7.86, 7.32, 0.37], [10.44, 11.32, 8.47], [3.29, 9.02, 4.34], [13.04, 12.67, 8.2], [2.1, 11.35, 7.84], [3.64, 7.82, 8.49], [6.03, 8.47, 7.06], [14.75, 10.91, 9.72], [11.27, 9.4, 10.44], [6.5, 2.73, 10.98], [8.42, 13.67, 5.09], [13.84, 8.11, 2.9], [7.15, 11.36, 6.45], [8.7, 10.96, 2.9], [8.59, 9.17, 5.16], [1.6, 8.77, 6.68]], "Se": [[3.94, 0.15, 5.34], [2.07, 5.48, 2.77], [3.82, 4.0, 5.71], [11.19, 14.62, 0.59], [4.77, 0.83, 14.13], [0.86, 11.34, 3.1], [10.54, 6.34, 3.74], [11.66, 2.44, 6.75], [10.99, 10.09, 14.29], [3.91, 4.29, 14.22], [0.78, 6.32, 14.41], [11.48, 0.71, 9.81], [12.36, 3.04, 13.63], [8.96, 1.34, 13.14], [10.59, 12.84, 11.99], [2.98, 10.87, 0.22], [8.16, 12.6, 14.51], [4.59, 2.58, 2.46], [14.0, 11.81, 5.9], [1.33, 3.8, 10.81], [0.1, 1.1, 8.29], [12.69, 4.0, 9.97], [11.69, 6.49, 14.72], [1.79, 13.48, 12.53], [10.02, 3.36, 1.45], [14.58, 7.19, 10.48], [10.69, 6.4, 7.63], [1.17, 2.18, 4.18], [7.44, 14.23, 9.5], [11.0, 13.69, 5.52], [8.14, 10.0, 11.74], [5.19, 12.63, 12.34], [2.79, 14.13, 2.11], [4.08, 7.78, 0.54], [3.83, 0.81, 10.37], [13.76, 14.74, 3.12], [1.13, 2.02, 0.44], [0.59, 4.94, 7.48], [11.98, 11.43, 2.72], [14.44, 12.77, 0.14], [6.91, 2.0, 6.64], [13.55, 4.11, 2.22], [2.82, 9.78, 11.73]], "Si": [[14.65, 5.12, 9.63], [4.98, 0.91, 7.23], [11.43, 7.57, 2.01], [3.42, 2.18, 4.39], [10.64, 1.91, 14.6], [11.92, 11.67, 5.01], [10.11, 1.63, 8.23], [3.18, 11.7, 12.88], [11.92, 4.36, 0.65], [0.06, 5.99, 1.77], [9.4, 11.22, 13.13], [9.73, 14.05, 13.73], [3.84, 14.49, 12.34], [13.89, 12.59, 2.34], [3.39, 2.32, 0.48], [1.01, 0.76, 2.4], [5.23, 4.31, 9.31], [12.89, 2.13, 8.67], [2.81, 5.92, 0.65], [1.63, 12.37, 1.22]]}}, "density": {"method": "The volume that VASP's r²SCAN+rVV10 gave after the learned potential's quench.", "known_error": "It was about 4% under the measured density in 32 chalcogenide glasses and films.", "g_per_cm3": 4.14}, "thermal_conductivity": {"method": "Calculated by the harmonic theory of Allen and Feldman, in r²SCAN+rVV10 without spin, by our plane-wave PAW DFT code. That relaxed the cell's atoms again at its volume, to 0.003 eV/Å, and found its force constants by perturbation theory, at 300 eV and Γ. They were interpolated to 4×4×4 wavevectors, with the long-ranged forces of the Born charges. A mode's diffusivity sums its couplings to the others by the heat flux, and we gave that sum's delta function a Gaussian's standard deviation of 0.45 meV, which is four spacings of the lower half of the modes. The modes have Bose–Einstein statistics, and the structure is frozen at every temperature. Anharmonicity, the long free paths of sound waves, any electrons' heat and a film's interfaces are left out.", "known_error": "It usually reads low, and it failed its check on changes. For about 35 chalcogenide glasses and films at room temperature, it gave a median of about 0.75 of the measured value, and 0.6 to 1.15 for eight in ten. Most bulk selenides read about 0.7, as did Ge₂Sb₂Te₅, the best-measured film, while one laboratory's films and two Te-rich glasses mostly read high. It followed the changes among bulk Ge–Ga–Se glasses, but among like tellurides it did worse than assuming none. Other temperatures are unchecked, and many such glasses soften or crystallise below 600 K.", "at_300_k_w_per_m_k": 0.137, "along_x_y_and_z_at_300_k_w_per_m_k": [0.143, 0.153, 0.115], "by_temperature_w_per_m_k": {"100 K": 0.122, "150 K": 0.13, "200 K": 0.133, "250 K": 0.136, "300 K": 0.137, "400 K": 0.138, "500 K": 0.139, "600 K": 0.139}}, "dielectric_response": {"method": "Perturbation theory in r²SCAN+rVV10 by our DFT code, on one shifted k-point, with the ions' part from the harmonic modes at Γ. One soft mode can dominate that part in a cell.", "known_error": "These weren't checked against measurements, and defect levels in a quenched cell's gap can inflate them. In 99 chalcogenide cells the electronic constant was a median 6% above that of a method in VASP, and the static one 9%.", "electronic_dielectric_constant": 8.41, "static_dielectric_constant": 11.2, "mean_born_charges_e": {"Ge": 0.98, "Sb": 0.31, "Se": -1.54, "Si": 2.27}}, "run_times": ["r²SCAN+rVV10 relaxation, perturbation theory with a field and Allen–Feldman sums in our DFT code (102 atoms): 1,062 s on 16 vCPUs (AMD EPYC)."]}